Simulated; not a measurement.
{"formula": "AlAs", "space_group": "F-43m", "property": "a U for most anions' p and metals' d shells, and the gap", "method": {"name": "ACBN0, starting from the crystal as relaxed in r²SCAN", "program": "Octopus 16.4; Quantum ESPRESSO 7.5", "run_in": "PBEsol+U by ACBN0", "as_run": ["Octopus calculated a U, less its J, for each shell below, from its own orbitals and occupations by ACBN0, self-consistently in PBEsol, without spin or spin–orbit coupling and with no atom moved."], "by_quantity": ["band gap: PBEsol with ACBN0's U's"], "in_general": "ACBN0 gives most anions' p shells and most metals' filled or filling d shells a U, from their Hartree–Fock energy, self-consistently in PBEsol without spin–orbit coupling. Its orbitals aren't orthogonalised, which can change gaps by 1 eV. A magnet starts from its ground state's order, and its orbitals' states aren't searched. On 67 crystals, four magnetic, our tests missed measured gaps by 0.5 eV on average, and by up to 2.4. Octopus calculates the U's and the bands, and Quantum ESPRESSO checks the gap with the same U's. Our own scripts read the gaps from them."}, "notes": ["Octopus calculated a U, less its J, for each shell below, from its own orbitals and occupations by ACBN0, self-consistently in PBEsol, without spin or spin–orbit coupling and with no atom moved.", "Hubbard U: As 4p 4.20 eV. No other shell gets one. A state counts towards a U by its share on that shell, so the U is smaller, often by half, where the shell's band mixes with another.", "The band edges were sought on the k-mesh, and at the ground state's own edges and nearest valleys."], "values": {"band_gap_by_ACBN0_in_eV": 2.25, "mean_U_of_the_most_electronegative_anion's_p_shell_by_ACBN0_in_eV": 4.2}, "structure": {"cell": {"a": 5.678}, "sites": [["Al", "4a", 0, 0, 0], ["As", "4c", 0.25, 0.25, 0.25]], "relaxed_in": "r²SCAN", "starting_structure": "a measured one from the Crystallography Open Database"}, "notes_on_the_results": {"notes": ["Band gap: those U's give 2.25 eV (Quantum ESPRESSO, which checks it, gives 2.29 eV). It is indirect, and the least direct one is 2.87 eV. In plain PBEsol, on the same structure, the gap is 1.31 eV."]}, "run_times": {"this_calculation": ["Octopus, PBEsol ACBN0 self-consistent DFT+U ground state with a second run without U (2 atoms, 4×4×4 k-mesh, 24×24×24 real-space grid): 67 s on 16 vCPUs (AMD EPYC)."]}}